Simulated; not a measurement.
{"case": "Te in place of Si at the interface of C54-TiSi₂(010) on Si(001)", "method": "The results below are calculated by density functional theory, and not measured. Each follows the name of its functional. The learned potential PET-MAD relaxed 264 starting structures. From its lowest, undistorted sites and displacements of the best, r²SCAN in our DFT code (PAW, 500 eV, Gaussian smearing of 0.1 eV) relaxed 26 to 0.02 eV/Å on a shifted 3×3 k-mesh, and gave the listed sites' values on 5×5. The slab has a dipole correction. Its two ends are held, at the distance that PET-MAD's relaxation or else the clean cell gave, unless r²SCAN's stress across it was over 0.3 GPa and so reset that. HSE06, also in our DFT code, ran on the whole cell at r²SCAN's structures. Its value is its difference from r²SCAN on 3×3, added to r²SCAN's. Taking that on 2×2 instead moves the energies and shifts that are given by up to 0.03 eV. For 4 of HSE06's sites our DFT code warned that a state with a gap or unpaired electrons might lie lower, which wasn't pursued. Band edges are the bulk crystal's in the same functional, placed in the cell by the potential at its atoms. For the lower density, only each region's lowest site, and any undistorted rival of a distorted one, were relaxed again by r²SCAN in a wider cell, with spin where they had it and values on 3×3. The meshes leave a change of under about 0.03 eV between the densities unresolved. A site has spin only where a moment is given. Nothing has spin–orbit coupling.", "check_against_measurements": "This method failed its check against measurements: r²SCAN missed 14 segregation and partition energies at silicides and germanides by 0.46 eV (root mean square), against 0.28 eV for guessing zero, though nearly all of those rest on one study each and about half weren't at equilibrium. Its shifts at the lowest site missed 22 measured changes in the effective barrier, mostly at unknown densities of dopant, by 0.26 eV, against 0.29 eV for guessing no change, and had the right sign for only 11 of the 15 that were 0.1 eV or more. No measurement tested the segregation energy from the semiconductor's interior, which site is lowest, the barriers themselves, or any value in HSE06 or at the lower density.", "numerical_checks": "In 24 cases at contacts, r²SCAN single points in VASP came within 0.08 eV of our DFT code's for one segregation energy each and any shift, and a finer k-mesh moved those by up to 0.04 eV. A longer search found no lower site for that energy but for a form of Se in Si that only a dense sheet can take. A slab thinner by a fifth moved four dopants' energies at one contact by up to 0.07 eV from the semiconductor's interior and 0.13 eV from the metal's.", "limits": "This is one ordered interface at 0 K, with one dopant atom in each cell. It has no steps, dislocations, vacancies, clusters or second phases, which can dominate a real sample, and nothing tests whether so much of the dopant would dissolve.", "interface": "Calculated figures here are r²SCAN's, unless another method is named. C54-TiSi₂ (space group Fddd, with a = 8.23, b = 4.78 and c = 8.52 Å before straining) is laid with its (010) face on Si(001), and its [1 0 0] direction along the semiconductor's [3 1 0]. The semiconductor has r²SCAN's own lattice, and the contact is strained to fit it, by +4.6% along that direction and +1.0% across it. That leaves it under a mean tension of 5.6 GPa, which a relaxed film lacks. That stress lowers a dopant's energy inside the contact by about 0.17 eV for each 5 Å³ that it adds, and does the opposite for one that shrinks the crystal. This orientation was picked because it fits a small cell, and needn't be the one in which a real film grows. The Si ends in a plane of 5 Si, with 1 bond between those atoms. The next plane has 1 Ti, and the one over it 4 Si and 2 Ti. The bonds from the semiconductor to the contact, up to 1.2 times the sum of the covalent radii, are 18 Si–Ti of 2.52 to 3.15 Å and 6 Si–Si of 2.41 to 2.45 Å. The slab has 29 Å of the semiconductor under 17 Å of the contact. The contact's far face is held on the strained crystal's sites, and is bare. The clean slab is calculated without spin, though r²SCAN would give that face moments of up to 0.5 μB an atom. Hydrogen closes every bond of the semiconductor's far face. The learned potential PET-MAD searched over where each crystal ends and how the two lie, with single atoms of Ti and Si added or removed, and r²SCAN relaxed 10 of its lowest structures. The lowest of those was taken. Short anneals with that potential then found no lower arrangement of the same atoms. The search may have missed a lower structure, and kept only abrupt ones, so any mixing or further reaction of the two crystals is left out. The structure wasn't compared with a measured one.", "definitions": "The segregation energy is that of the cell with Te on the lowest site found at the interface, less that with it on the lowest found in one side's interior, both in place of Si. It is negative where the dopant prefers the interface, which reaches from about 3.4 Å under the boundary to 4.2 Å over it. The boundary is the height at which Si, below, meets C54-TiSi₂. The energies in sites count from that lowest site at the interface. Every cell is neutral and has one dopant, so in an interior too the dopants form a sheet. Its carriers can pass to the other side, 1 to 2 nm away, so that reference isn't a bulk crystal's at a set Fermi level. The shift is the doped cell's barrier for electrons less the clean cell's, from the electrostatic potential at the deep atoms of each side, so that it includes any band bending in the first 1 to 2 nm. The barrier for holes changes by as much the other way. A barrier lies between the Fermi level and a band edge of bulk Si, and is negative where the Fermi level is in that band. Te was also tried in place of Ti or as an interstitial, with DFT only where the potential put that near the lowest. Sites that replace different atoms are compared at the chemical potentials that the crystals Si and TiSi₂ set.", "warnings": ["In r²SCAN the fit leaves C54-TiSi₂ under a mean tension of 5.6 GPa, which can move a misfitting dopant's energy there by tenths of an eV from a relaxed film's.", "Some of these results are doubtful; see the notes after them."], "dopant_density_in_1e14_per_cm2": 1.35, "segregation_energy_eV": {"from the interior of Si": {"r2SCAN": -2.01, "HSE06": -2.26}, "from the interior of C54-TiSi₂": {"r2SCAN": -0.66, "HSE06": -0.7}}, "electron_barrier_shift_eV": {"r2SCAN": -0.02, "HSE06": -0.02}, "lowest_site_at_the_interface": {"relaxed_in": "r2SCAN", "place": "the second atomic layer of C54-TiSi₂", "sort": "in place of Si", "height_over_the_boundary_A": 0.9, "neighbours": "2 Si at 2.63 to 2.75 Å and 3 Ti at 2.74 to 2.90 Å", "replaces_atom": 139}, "partition_energy_eV": {"inside C54-TiSi₂ less inside Si": {"r2SCAN": -1.35, "HSE06": -1.56}}, "barriers_eV": {"r2SCAN": {"clean": {"for electrons": 0.27, "for holes": 0.51}, "doped": {"for electrons": 0.25, "for holes": 0.53}}, "HSE06": {"clean": {"for electrons": 0.38, "for holes": 0.77}, "doped": {"for electrons": 0.36, "for holes": 0.79}}}, "at_a_lower_density_in_r2SCAN": {"dopant_density_in_1e14_per_cm2": 0.67, "segregation_energy_eV": {"from the interior of Si": -2.04, "from the interior of C54-TiSi₂": -0.68}, "electron_barrier_shift_eV": 0.0, "neighbours_at_the_interface": "2 Si at 2.62 to 2.78 Å and 3 Ti at 2.75 to 2.90 Å"}, "sites": [{"relaxed_in": "r2SCAN", "place": "the interior of Si", "sort": "in place of Si", "height_over_the_boundary_A": -15.0, "neighbours": "4 Si at 2.67 to 2.68 Å", "replaces_atom": 53, "counts_as_the_interface": false, "energy_eV": {"r2SCAN": 2.01, "HSE06": 2.26}, "raises_the_upper_ends_levels_against_the_lowers_by_eV": {"r2SCAN": 0.29}}, {"relaxed_in": "r2SCAN", "place": "the seventh atomic layer of Si", "sort": "in place of Si", "height_over_the_boundary_A": -8.2, "neighbours": "4 Si at 2.66 to 2.67 Å", "replaces_atom": 94, "counts_as_the_interface": false, "energy_eV": {"r2SCAN": 1.9}, "raises_the_upper_ends_levels_against_the_lowers_by_eV": {"r2SCAN": 0.25}}, {"relaxed_in": "r2SCAN", "place": "the third atomic layer of Si", "sort": "in place of Si", "height_over_the_boundary_A": -2.8, "neighbours": "2 Si at 2.55 Å and 1 Ti at 2.81 Å", "replaces_atom": 108, "largest_move_of_another_atom_A": 1.0, "counts_as_the_interface": true, "energy_eV": {"r2SCAN": 0.06, "HSE06": 0.03}, "electron_barrier_shift_eV": {"r2SCAN": -0.16, "HSE06": -0.19}}, {"relaxed_in": "r2SCAN", "place": "the second atomic layer of Si", "sort": "in place of Si", "height_over_the_boundary_A": -1.4, "neighbours": "4 Si at 2.56 to 2.99 Å and 1 Ti at 3.09 Å", "replaces_atom": 109, "largest_move_of_another_atom_A": 0.8, "counts_as_the_interface": true, "energy_eV": {"r2SCAN": 0.24}, "electron_barrier_shift_eV": {"r2SCAN": -0.17}}, {"relaxed_in": "r2SCAN", "place": "the first atomic layer of Si", "sort": "in place of Si", "height_over_the_boundary_A": -0.1, "neighbours": "1 Si at 2.52 Å and 3 Ti at 2.72 to 2.91 Å", "replaces_atom": 115, "moved_off_that_site_A": 0.5, "counts_as_the_interface": true, "energy_eV": {"r2SCAN": 0.12}, "electron_barrier_shift_eV": {"r2SCAN": -0.04}}, {"relaxed_in": "r2SCAN", "place": "the second atomic layer of C54-TiSi₂", "sort": "in place of Si", "height_over_the_boundary_A": 0.9, "neighbours": "2 Si at 2.63 to 2.75 Å and 3 Ti at 2.74 to 2.90 Å", "replaces_atom": 139, "counts_as_the_interface": true, "energy_eV": {"r2SCAN": 0.0, "HSE06": 0.0}, "electron_barrier_shift_eV": {"r2SCAN": -0.02, "HSE06": -0.02}}, {"relaxed_in": "r2SCAN", "place": "the interior of C54-TiSi₂", "sort": "in place of Si", "height_over_the_boundary_A": 7.2, "neighbours": "5 Ti at 2.63 to 2.94 Å and 3 Si at 2.71 to 2.89 Å", "replaces_atom": 180, "counts_as_the_interface": false, "energy_eV": {"r2SCAN": 0.78}}, {"relaxed_in": "r2SCAN", "place": "the interior of C54-TiSi₂", "sort": "in place of Si", "height_over_the_boundary_A": 9.6, "neighbours": "5 Ti at 2.64 to 2.93 Å and 3 Si at 2.75 to 2.90 Å", "replaces_atom": 159, "counts_as_the_interface": false, "energy_eV": {"r2SCAN": 0.66, "HSE06": 0.7}}], "change_in_an_electrons_potential_energy": {"about": "In r²SCAN, with the dopant on that lowest site: the median over the other atoms in slices of 4 Å, against the deep atoms of Si.", "height_over_the_boundary_A": [-29, -26, -22, -18, -14, -10, -6, -2, 2, 6, 10, 14, 17], "eV": [0.0, 0.0, 0.0, 0.0, 0.0, 0.0, 0.0, -0.01, 0.0, 0.0, 0.02, 0.03, 0.02]}, "structures": {"about": "Cartesian positions in Å, both relaxed in r²SCAN. The doped one has the lowest site at the interface, and began from PET-MAD's relaxed structure. Atoms count from 1.", "cell": [[3.8496, 7.6993, 0.0], [-7.6993, 3.8496, 0.0], [0.0, 0.0, 59.586]], "boundary_z": 36.43, "held_atoms": [1, 2, 9, 10, 17, 18, 25, 26, 33, 34, 41, 42, 43, 44, 45, 46, 47, 48, 49, 50, 173, 174, 175, 176, 177, 178, 200, 201, 202, 203, 204, 205], "clean": ["Si -3.531 3.839 7.873", "Si -3.879 5.763 9.159", "Si -1.948 1.913 10.519", "Si -1.911 3.838 11.879", "Si -3.836 11.537 13.239", "Si 0.011 1.913 14.600", "Si -1.914 9.612 15.961", "Si -5.763 3.837 17.322", "Si -3.531 7.689 7.875", "Si -3.879 9.614 9.160", "Si -1.949 5.763 10.519", "Si -1.911 7.688 11.878", "Si 0.014 3.838 13.239", "Si 0.011 5.762 14.600", "Si -5.763 5.762 15.961", "Si -5.763 7.687 17.322", "Si -7.380 3.839 7.875", "Si -0.028 1.913 9.161", "Si -1.948 9.613 10.519", "Si -5.760 3.838 11.879", "Si 0.014 7.687 13.239", "Si 0.011 9.612 14.600", "Si 1.936 5.762 15.961", "Si 1.936 7.686 17.322", "Si 0.321 3.838 7.875", "Si -0.029 5.763 9.159", "Si -5.798 5.763 10.520", "Si -5.761 7.688 11.879", "Si -3.836 3.838 13.240", "Si -3.839 5.763 14.600", "Si -1.914 1.912 15.961", "Si -1.913 3.837 17.321", "Si 0.317 7.688 7.872", "Si -0.027 9.613 9.159", "Si 1.900 5.764 10.519", "Si 1.938 7.688 11.879", "Si -3.836 7.688 13.239", "Si -3.838 9.612 14.600", "Si -1.914 5.762 15.961", "Si -1.913 7.687 17.322", "H -2.058 3.840 7.670", "H -4.098 3.837 6.500", "H -4.095 7.688 6.501", "H -2.058 7.689 7.674", "H -5.907 3.838 7.671", "H 3.602 7.690 6.502", "H -0.246 3.837 6.502", "H 1.794 3.838 7.672", "H 1.790 7.686 7.668", "H -0.251 7.690 6.500", "Si 0.012 7.686 18.684", "Si 0.012 9.612 20.044", "Si 1.936 5.760 21.405", "Si 1.936 7.684 22.766", "Si -3.835 7.686 24.127", "Si -3.837 9.610 25.489", "Si -1.905 5.751 26.850", "Si -1.908 7.671 28.208", "Si 0.021 3.839 29.586", "Si -3.837 3.837 18.683", "Si -3.837 5.761 20.044", "Si -1.913 1.911 21.406", "Si -1.912 3.836 22.767", "Si -3.840 11.534 24.127", "Si 0.008 1.909 25.487", "Si -1.916 9.605 26.854", "Si -5.755 3.841 28.201", "Si 0.012 7.683 29.579", "Si -3.838 7.686 18.683", "Si -3.838 9.611 20.044", "Si -1.913 5.761 21.406", "Si -1.911 7.687 22.766", "Si 0.015 3.834 24.127", "Si 0.018 5.758 25.489", "Si -5.761 5.760 26.838", "Si -5.768 7.680 28.202", "Si -3.844 3.828 29.583", "Si -3.838 11.536 18.683", "Si 0.012 1.912 20.044", "Si -1.912 9.611 21.405", "Si -5.764 3.837 22.766", "Si 0.012 7.685 24.130", "Si 0.008 9.612 25.489", "Si 1.941 5.765 26.854", "Si 1.934 7.698 28.210", "Si -3.843 7.651 29.551", "Si 0.011 3.836 18.683", "Si 0.012 5.761 20.044", "Si -5.762 5.761 21.404", "Si -5.760 7.684 22.766", "Si -3.839 3.836 24.126", "Si -3.831 5.761 25.487", "Si -1.919 1.918 26.850", "Si -1.911 3.834 28.227", "Si -7.679 3.871 29.552", "Si 0.011 5.763 30.950", "Si -5.757 5.755 32.384", "Si -5.655 7.774 33.661", "Si -3.944 3.662 35.020", "Si -4.582 5.644 36.228", "Si 0.014 9.603 30.949", "Si 1.999 5.780 32.226", "Si 2.007 7.657 33.621", "Si -3.801 7.712 35.158", "Si -3.839 9.612 36.748", "Si -3.857 5.744 30.957", "Si -1.898 1.907 32.310", "Si -1.922 3.835 33.662", "Si 3.833 7.658 35.160", "Si 0.685 2.072 36.230", "Si -3.834 9.611 30.833", "Si -1.931 5.760 32.307", "Si -1.978 7.708 33.617", "Si 0.112 4.029 34.951", "Si -0.353 5.997 36.362", "Si 0.034 1.926 30.965", "Si -1.970 9.592 32.232", "Si -5.851 3.742 33.677", "Si 0.014 7.683 34.804", "Si 0.394 9.356 36.374", "Ti -2.752 6.849 37.665", "Ti -5.762 5.777 38.760", "Si 1.625 6.012 37.725", "Si -0.051 3.373 38.125", "Si -2.544 2.439 38.929", "Si -1.269 5.300 38.936", "Ti -4.808 2.893 40.024", "Ti -3.836 9.631 41.186", "Si -0.351 2.052 40.127", "Si 2.253 7.442 40.070", "Si -0.561 6.504 41.273", "Si 0.587 8.920 41.274", "Ti -2.869 6.760 42.425", "Si 1.619 6.043 42.448", "Si 0.325 3.584 42.434", "Ti -1.080 0.867 37.678", "Ti 0.019 7.718 38.804", "Si -3.754 4.366 38.090", "Si -1.603 9.394 37.723", "Si -4.512 8.205 38.916", "Si -3.165 11.054 38.918", "Ti 0.992 4.835 40.039", "Ti -1.911 3.861 41.201", "Si -2.228 7.977 40.060", "Si -3.476 5.657 40.122", "Si -6.337 4.548 41.267", "Si -5.185 7.016 41.266", "Ti -0.953 0.960 42.428", "Si -4.145 4.136 42.434", "Si -1.593 9.377 42.445", "Ti -1.884 3.823 36.472", "Ti -5.761 5.784 43.600", "Si -2.524 2.618 43.611", "Si -1.297 5.104 43.611", "Ti -4.798 2.901 44.789", "Ti -3.836 9.634 45.983", "Si -0.323 2.212 44.799", "Si 2.271 7.431 44.808", "Si -0.603 6.457 45.992", "Si 0.631 8.962 45.993", "Ti -2.872 6.744 47.177", "Ti -5.760 5.784 48.353", "Si 1.600 6.068 47.183", "Si 0.354 3.576 47.178", "Si -2.526 2.635 48.361", "Si -1.295 5.084 48.361", "Ti -4.799 2.898 49.555", "Ti -3.835 9.633 50.735", "Si -0.326 2.189 49.562", "Si 2.277 7.450 49.563", "Si -0.602 6.476 50.767", "Si 0.631 8.942 50.768", "Ti -2.873 6.745 51.897", "Ti -5.760 5.783 53.086", "Si 1.596 6.060 51.897", "Si 0.357 3.582 51.898", "Si -2.529 2.619 53.086", "Si -1.290 5.097 53.085", "Ti 0.013 7.712 43.602", "Si -4.449 8.388 43.618", "Si -3.224 10.879 43.618", "Ti 0.976 4.818 44.790", "Ti -1.911 3.860 45.987", "Si -2.244 7.988 44.808", "Si -3.498 5.507 44.798", "Si -6.380 4.536 45.990", "Si -5.141 7.033 45.989", "Ti -0.950 0.975 47.177", "Ti 0.014 7.709 48.352", "Si -4.176 4.143 47.178", "Si -1.573 9.350 47.183", "Si -4.449 8.405 48.363", "Si -3.222 10.862 48.363", "Ti 0.977 4.819 49.555", "Ti -1.911 3.859 50.736", "Si -2.249 7.967 49.563", "Si -3.495 5.529 49.562", "Si -6.375 4.555 50.769", "Si -5.145 7.012 50.770", "Ti -0.948 0.971 51.897", "Ti 0.014 7.708 53.086", "Si -4.179 4.135 51.897", "Si -1.568 9.356 51.898", "Si -4.454 8.393 53.086", "Si -3.215 10.872 53.085"], "doped": ["Si -3.531 3.839 7.819", "Si -3.879 5.763 9.105", "Si -1.948 1.915 10.466", "Si -1.908 3.841 11.825", "Si -3.831 11.541 13.186", "Si 0.018 1.917 14.547", "Si -1.906 9.618 15.909", "Si -5.753 3.844 17.270", "Si -3.531 7.689 7.821", "Si -3.879 9.614 9.106", "Si -1.949 5.765 10.465", "Si -1.908 7.690 11.825", "Si 0.018 3.842 13.186", "Si 0.018 5.767 14.547", "Si -5.756 5.768 15.909", "Si -5.753 7.694 17.270", "Si -7.380 3.839 7.821", "Si -0.028 1.913 9.107", "Si -1.948 9.615 10.465", "Si -5.757 3.840 11.826", "Si 0.018 7.691 13.186", "Si 0.018 9.617 14.548", "Si 1.944 5.768 15.909", "Si 1.947 7.693 17.271", "Si 0.321 3.838 7.821", "Si -0.029 5.763 9.105", "Si -5.797 5.765 10.466", "Si -5.757 7.691 11.825", "Si -3.831 3.842 13.187", "Si -3.832 5.767 14.547", "Si -1.906 1.918 15.909", "Si -1.903 3.844 17.269", "Si 0.317 7.688 7.818", "Si -0.027 9.613 9.105", "Si 1.901 5.766 10.466", "Si 1.942 7.690 11.826", "Si -3.831 7.692 13.186", "Si -3.832 9.617 14.548", "Si -1.906 5.769 15.909", "Si -1.903 7.694 17.271", "H -2.058 3.840 7.616", "H -4.098 3.837 6.446", "H -4.095 7.688 6.447", "H -2.058 7.689 7.620", "H -5.907 3.838 7.617", "H 3.602 7.690 6.448", "H -0.246 3.837 6.448", "H 1.794 3.838 7.618", "H 1.790 7.686 7.614", "H -0.251 7.690 6.446", "Si 0.023 7.695 18.633", "Si 0.026 9.621 19.994", "Si 1.951 5.771 21.355", "Si 1.953 7.696 22.716", "Si -3.817 7.699 24.078", "Si -3.816 9.624 25.441", "Si -1.881 5.763 26.800", "Si -1.882 7.681 28.160", "Si 0.044 3.856 29.539", "Si -3.826 3.845 18.631", "Si -3.824 5.770 19.992", "Si -1.898 1.922 21.356", "Si -1.897 3.848 22.717", "Si -3.822 11.548 24.078", "Si 0.026 1.925 25.437", "Si -1.895 9.618 26.806", "Si -5.733 3.858 28.150", "Si 0.038 7.706 29.533", "Si -3.827 7.695 18.632", "Si -3.824 9.620 19.993", "Si -1.899 5.772 21.355", "Si -1.894 7.698 22.716", "Si 0.032 3.848 24.075", "Si 0.040 5.770 25.439", "Si -5.743 5.777 26.788", "Si -5.744 7.696 28.156", "Si -3.825 3.856 29.537", "Si -3.827 11.544 18.632", "Si 0.025 1.921 19.993", "Si -1.898 9.622 21.355", "Si -5.747 3.849 22.716", "Si 0.030 7.697 24.079", "Si 0.026 9.625 25.439", "Si 1.963 5.780 26.807", "Si 1.956 7.717 28.160", "Si -3.815 7.654 29.504", "Si 0.022 3.845 18.631", "Si 0.025 5.770 19.994", "Si -5.748 5.772 21.353", "Si -5.743 7.695 22.715", "Si -3.823 3.850 24.077", "Si -3.812 5.775 25.439", "Si -1.901 1.936 26.800", "Si -1.890 3.850 28.181", "Si -7.656 3.884 29.499", "Si 0.034 5.785 30.901", "Si -5.738 5.769 32.374", "Si -5.652 7.790 33.663", "Si -3.836 3.609 34.869", "Si -4.401 5.571 36.215", "Si 0.032 9.636 30.897", "Si 2.030 5.755 32.161", "Si 2.037 7.661 33.490", "Si -3.795 7.773 35.168", "Si -4.142 9.721 36.694", "Si -3.836 5.760 30.935", "Si -1.865 1.937 32.232", "Si -1.832 3.853 33.608", "Si 3.772 7.739 35.116", "Si 0.900 2.020 36.219", "Si -3.806 9.617 30.771", "Si -1.898 5.796 32.276", "Si -1.987 7.768 33.581", "Si 0.147 3.989 35.033", "Si -0.419 6.068 36.311", "Si 0.075 1.937 30.913", "Si -1.953 9.631 32.181", "Si -5.847 3.749 33.675", "Si 0.052 7.661 34.679", "Si 0.846 9.255 36.161", "Ti -2.740 6.853 37.655", "Ti -5.749 5.769 38.753", "Si 1.495 6.015 37.720", "Si -0.001 3.369 37.995", "Si -2.488 2.414 38.919", "Si -1.296 5.240 38.924", "Ti -4.829 2.840 39.980", "Ti -3.841 9.625 41.191", "Si -0.311 2.105 40.103", "Si 2.216 7.406 40.075", "Si -0.564 6.470 41.286", "Si 0.583 8.920 41.271", "Ti -2.878 6.744 42.433", "Si 1.615 6.029 42.453", "Si 0.313 3.572 42.439", "Ti -1.005 0.842 37.612", "Ti -0.013 7.673 38.847", "Si -3.699 4.369 38.182", "Te -1.494 9.423 37.352", "Si -4.494 8.247 38.910", "Si -3.274 11.044 39.003", "Ti 0.970 4.804 40.018", "Ti -1.919 3.838 41.193", "Si -2.250 7.923 40.125", "Si -3.482 5.661 40.165", "Si -6.327 4.535 41.262", "Si -5.198 7.017 41.267", "Ti -0.952 0.950 42.410", "Si -4.148 4.116 42.434", "Si -1.599 9.361 42.447", "Ti -1.953 3.944 36.454", "Ti -5.765 5.770 43.592", "Si -2.522 2.602 43.614", "Si -1.306 5.086 43.617", "Ti -4.802 2.886 44.785", "Ti -3.837 9.625 45.981", "Si -0.324 2.198 44.795", "Si 2.268 7.421 44.804", "Si -0.606 6.445 45.992", "Si 0.628 8.950 45.988", "Ti -2.875 6.736 47.176", "Ti -5.762 5.775 48.351", "Si 1.599 6.059 47.177", "Si 0.353 3.567 47.173", "Si -2.527 2.626 48.358", "Si -1.296 5.076 48.357", "Ti -4.800 2.893 49.554", "Ti -3.836 9.628 50.732", "Si -0.326 2.186 49.560", "Si 2.277 7.445 49.561", "Si -0.604 6.470 50.769", "Si 0.630 8.938 50.767", "Ti -2.873 6.745 51.897", "Ti -5.760 5.783 53.086", "Si 1.596 6.060 51.897", "Si 0.357 3.582 51.898", "Si -2.529 2.619 53.086", "Si -1.290 5.097 53.085", "Ti 0.011 7.697 43.600", "Si -4.453 8.375 43.623", "Si -3.228 10.873 43.617", "Ti 0.973 4.806 44.788", "Ti -1.913 3.847 45.985", "Si -2.246 7.975 44.808", "Si -3.507 5.492 44.800", "Si -6.379 4.526 45.986", "Si -5.145 7.023 45.988", "Ti -0.951 0.963 47.174", "Ti 0.014 7.700 48.349", "Si -4.178 4.133 47.172", "Si -1.573 9.344 47.180", "Si -4.452 8.396 48.359", "Si -3.223 10.855 48.359", "Ti 0.976 4.816 49.553", "Ti -1.911 3.854 50.733", "Si -2.250 7.963 49.561", "Si -3.498 5.520 49.560", "Si -6.376 4.551 50.770", "Si -5.145 7.010 50.768", "Ti -0.948 0.971 51.897", "Ti 0.014 7.708 53.086", "Si -4.179 4.135 51.897", "Si -1.568 9.356 51.898", "Si -4.454 8.393 53.086", "Si -3.215 10.872 53.085"]}, "notes_on_the_results": {"warnings": ["In r²SCAN a site in the third atomic layer of Si is only 0.06 eV over the interface's lowest and gives a shift of −0.16 eV, so the shift hangs on which is taken."]}, "run_times": ["r²SCAN relaxation in our DFT code, 35 runs (205 atoms): 309 to 888 s each on 16 vCPUs (AMD EPYC).", "search of the dopant's sites with the learned potential PET-MAD (205 atoms): 1,237 s on 16 vCPUs (AMD EPYC).", "r²SCAN single point in our DFT code, 19 runs (205 atoms): 86 to 697 s each on 16 vCPUs (AMD EPYC).", "run in our DFT code that needed a larger machine, 3 runs (205 atoms): 513 to 681 s each on 16 vCPUs (AMD EPYC).", "r²SCAN single point in our DFT code, 7 runs (205 to 410 atoms): 261 to 670 s each on 32 vCPUs (AMD EPYC).", "HSE06 single point in our DFT code, 10 runs (205 atoms): 180 to 504 s each on 32 vCPUs (AMD EPYC).", "r²SCAN relaxation in our DFT code, 4 runs (410 atoms): 339 to 634 s each on 32 vCPUs (AMD EPYC).", "r²SCAN band edges of a bulk crystal in our DFT code, 2 runs (2 atoms): 5 s each on 16 vCPUs (AMD EPYC).", "HSE06 band edges of a bulk crystal in our DFT code (2 atoms): 7 s on 16 vCPUs (AMD EPYC)."]}